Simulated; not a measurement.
{"formula": "CaMg14Zr", "space_group": "P4/mmm", "property": "optical response and colour of a metal", "method": {"name": "r²SCAN", "program": "dft", "known_error": "In our tests on 21 metals, its reflectance near 633 nm missed the measured one by 4 percentage points in the median, but by 19 to 28 in copper, TiN and AuAl₂, and in an earlier test by 38 in VN."}, "notes": ["The spectrum is that of independent particles, without local fields or spin–orbit coupling. The free electrons' damping isn't calculated, but taken as 0.1 eV. The transitions between bands are smeared by 0.1 eV, and their lifetimes, which would smooth peaks and dips, are left out.", "A reflectance is a flat surface's at normal incidence, and the colour is that of its mirror reflection in daylight. They and ε are means over polarisations. The film is free-standing and has that mean ε, and the sunlight is AM1.5G. The sphere is far smaller than the wavelength, and a value for a range is a mean over photon energy.", "The lowest plasmon is taken as the first energy at which ε₁ rises through zero with an ε₂ under 2, or under 5 if that zero is sharp. The strongest peak of energy loss can lie far higher. Over 8 eV ε₁ often grazes zero, so the plasmon can be many eV wide, and another zero could have counted. Its energy hasn't been tested against measurement."], "values": {"unscreened_plasma_energy_of_free_electrons_eV": 3.75, "least_unscreened_plasma_energy_over_polarisations_eV": 3.5, "polarisation_of_plasmon_and_onset": "none, as they are those of the mean ε", "lowest_plasmon_eV": 11.15, "interband_onset_eV": null, "reflectance_percent": {"450 nm": 77, "550 nm": 74, "633 nm": 76, "650 nm": 76}, "permittivity_at_633_nm": {"ε1": -20, "ε2": 20}, "interband_ε2": {"0.5 eV": 92, "0.75 eV": 91, "1 eV": 67, "1.25 eV": 47, "1.5 eV": 35, "2 eV": 19, "3 eV": 7.1, "5 eV": 1.4}, "plasmonic_quality_−ε1/ε2_at_633_nm": 1.0, "colour_CIELAB": {"L*": 89, "a*": 2, "b*": -2, "C*": 2}, "sunlight_absorbed_by_an_opaque_piece_percent": 24, "daylight_through_a_10_nm_film_percent": 20, "width_of_hyperbolic_range_eV": 0.0, "absorption_of_a_small_sphere_in_water_um2_per_um3": {"400 to 700 nm": 11, "700 to 1350 nm": 2.8}, "mean_interband_ε2_from_800_to_2500_nm": 66}, "structure": {"cell": {"a": 6.802, "c": 8.051}, "sites": [["Ca", "1a", 0, 0, 0], ["Mg", "1b", 0, 0, 0.5], ["Mg", "1d", 0.5, 0.5, 0.5], ["Mg", "2e", 0, 0.5, 0.5], ["Mg", "2f", 0, 0.5, 0], ["Mg", "8r", 0.2601, 0.2601, 0.2596], ["Zr", "1c", 0.5, 0.5, 0]], "relaxed_in": "r²SCAN", "starting_structure": "a calculated one from the Alexandria database"}, "ground_state": {"method": "r²SCAN", "program": "dft", "energy_above_hull_meV_per_atom": 45, "magnetic_order": "none"}, "notes_on_the_results": {"notes": ["The free electrons' plasma energy is 3.75 eV (3.9 across c and 3.5 along c). With the transitions between bands, the lowest plasmon lies at 11.15 eV, where the mean ε₁ rises through zero and ε₂, with the free electrons' part, is 0.12.", "The mean ε₂ of the transitions between bands is already over 1 at 0.3 eV, the lowest energy that is looked at, so no onset is given. A clear window, in which it stays under 1 just above the plasmon, is looked for only where the plasmon lies under 5 eV.", "At 633 nm, depending on the polarisation, it reflects 75% across c and 78% along c, a contrast of 3 points.", "The absorption of a small sphere of it in water has no strong, clear peak between 0.5 and 5 eV, but rises to 302 μm² per μm³ by 5 eV. The sphere's plasmon needs ε₁ near −3.5 and a small ε₂.", "From 0.46 eV to 0.71 eV, ε₁ is negative for one polarisation and positive for another. But to count as hyperbolic it has to be larger in size than ε₂ in both, and no such range is 0.05 eV wide. Within that stretch it comes nearest at 0.59 eV, where ε is −8.0 + 101i across c and 5.0 + 107i along c."]}, "run_times": {"this_property": ["r²SCAN single point with independent-particle optics (16 atoms, 192 k-points, 48-point k-mesh for the optics, 197 bands, k·p interpolation between the k-points): 89 s on 4 vCPUs (AMD EPYC)."]}}